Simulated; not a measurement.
{"formula": "Ag", "space_group": "Fm-3m", "property": "dilute substitutional solute", "of": {"solute": "P"}, "method": {"name": "r²SCAN supercell, relaxed in a fixed cell and corrected for its strain", "program": "dft", "known_error": "In pure non-magnetic metals, plain r²SCAN missed 22 measured heats of solution by 0.13 eV on average and up to 0.5, 32 changes of volume by 0.6 Å³ and up to 3.8, with transition metals' the worst, and 18 bindings with a vacancy by 0.07 eV and up to 0.2, and all three heats at saturation were 0.3 to 0.7 eV too high."}, "notes": ["One atom of P took the place of one of Ag in a supercell of 48 atoms that repeats every 10.1 Å, and the atoms were relaxed in the fixed cell.", "No site between the atoms was calculated. Each relaxation kept its starting symmetry, so a lower form with less would have been missed. Zero-point motion and the entropy of vibrations are left out."], "values": {"replaces": "Ag", "heat_of_solution_from_its_element_eV": 0.75, "heat_of_solution_at_saturation_eV": 0.82, "change_of_volume_Å3_per_solute_atom": -1.2, "strongest_binding_with_a_neighbouring_vacancy_eV": 0.16}, "structure": {"cell": {"a": 4.105}, "sites": [["Ag", "4a", 0, 0, 0]], "relaxed_in": "r²SCAN", "starting_structure": "a measured one from the Crystallography Open Database"}, "ground_state": {"method": "r²SCAN", "program": "dft", "energy_above_hull_meV_per_atom": 0, "magnetic_order": "none"}, "notes_on_the_results": {"notes": ["Its heat of solution is 0.75 eV, counted from black P (space group Cmce; measured enthalpies usually start from red P or else from white P, which lies higher). At saturation the heat is 0.82 eV, with a chemical potential, counted from the element at 0 K, of −0.08 eV for P, in equilibrium with solid Ag₃P₁₁ from the Materials Project. The higher that is, the less dissolves.", "Relaxing moves the nearest atoms: 12 Ag by 0.01 Å inwards on average. By the cell's stress and the host's bulk modulus, each atom of P would shrink the crystal by 1.2 Å³, or 7% of a mean atom's volume. No moment was put on the solute.", "Its binding energy with a vacancy of Ag at 2.90 Å is 0.16 eV, so they attract. There the P moves 0.03 Å towards the empty site. That is counted from the solute and the vacancy in cells of their own, with every cell corrected for its strain."]}, "run_times": {"this_property": ["Choice of a supercell: 3 s on 16 vCPUs (AMD EPYC).", "r²SCAN single point, 3 runs (1 atom, 8,640 k-points): 38 to 40 s each on 4 vCPUs (AMD EPYC), summing to 2.0 min.", "r²SCAN single point, 6 runs: from 74 s (48 atoms, 3×3×3 k-mesh, spin-polarised) to 5.5 min (47 atoms, 180 k-points) on 16 vCPUs (AMD EPYC), summing to 15 min.", "r²SCAN relaxation in a fixed cell, 6 runs (3×3×3 k-mesh): from 33 s (48 atoms, 3 steps) to 2.0 min (47 atoms, 4 steps) on 16 vCPUs (AMD EPYC), summing to 6.2 min.", "Together these used 5.9 vCPU-hours.", "Its runs, timed or not, include those on the perfect crystal, but not any shared ones behind its elements' energies and its competing phases."]}}